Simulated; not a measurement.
{"formula": "MoP", "space_group": "P-6m2", "property": "pair of antisites", "of": {"defect": "Mo and P on each other's sites", "charge": 0}, "method": {"name": "r²SCAN supercell, relaxed in a fixed cell", "program": "dft", "known_error": "It wasn't checked against measurement; in seven tests a larger cell changed it by up to 0.34 eV, and may change it by more where the two atoms aren't neighbours or leave their sites."}, "notes": ["Two nearby atoms of unlike elements, from among Mo and P, were exchanged in a supercell of 54 atoms that repeats every 9.5 Å, and all atoms were relaxed in the fixed cell."], "caution": "Some of these results are doubtful; see the notes after them.", "structure": {"cell": {"a": 3.235, "c": 3.182}, "sites": [["Mo", "1a", 0, 0, 0], ["P", "1d", "1/3", "2/3", 0.5]], "relaxed_in": "r²SCAN", "starting_structure": "a measured one from the Crystallography Open Database"}, "values": {"energy_to_exchange_two_nearby_atoms_eV": 5.81}, "ground_state": {"method": "r²SCAN", "program": "dft", "energy_above_hull_meV_per_atom": 0, "magnetic_order": "none"}, "notes_on_the_results": {"notes": ["The pair is Mo–P (2.45 Å), whose exchange takes 5.81 eV.", "The mean distance to the atoms that were nearest to each site goes from 2.45 to 2.47 Å with P on Mo's site and from 2.45 to 2.76 Å with Mo on P's site. The distances that shorten by 0.4 Å or more, to under 3.6 Å, are 2 Mo–P from 3.23 to 2.43 Å, 1 Mo–P from 3.18 to 2.53 Å, 2 Mo–P from 3.23 to 2.67 Å, 2 Mo–Mo from 4.06 to 3.53 Å, 1 P–P from 4.06 to 3.13 Å and 1 P–P from 4.06 to 3.32 Å. Besides, 1 P and 1 Mo move by 1.0 Å.", "A learned potential (PET-OMat) gave DFT its first guess, and found no other low minimum by pushing the atoms around this pair, leaving aside any in which it goes back. The relaxation kept any symmetry that the pair has, which may be all that stops its atoms from going back."]}, "run_times": {"this_property": ["The learned potential PET-OMat, relaxations of a supercell with an antisite pair (54 atoms, 1 defect position): 25 s on 16 vCPUs (Intel Xeon).", "r²SCAN relaxation in a fixed cell, 2 runs (54 atoms, 3×3×3 k-mesh): 86 s (4 steps) and 2.0 min (6 steps) on 16 vCPUs (AMD EPYC).", "r²SCAN single point, 3 runs (54 atoms): from 2.2 min (3×3×3 k-mesh, spin-polarised) to 12 min (6×6×6 k-mesh) on 16 vCPUs, summing to 17 min.", "r²SCAN single point, 2 runs (2 atoms): 2 s (9×9×9 k-mesh) and 5 s (18×18×18 k-mesh) on 4 vCPUs (AMD EPYC).", "Together these used 5.6 vCPU-hours.", "Its runs, timed or not, include those on the perfect crystal."]}}